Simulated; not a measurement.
{"formula": "Nb3P6TeO24", "space_group": "R3", "property": "refractive index and optical absorption", "method": {"name": "r²SCAN by independent particles, moved to HSE06's gap, without excitons, local fields, phonons or spin–orbit coupling", "program": "dft", "known_error": "We have no test on magnets, and in our tests on 54 other crystals with direct gaps over 1.2 eV, it missed the refractive index measured below the gap by 3% on average."}, "notes": ["Spin–orbit coupling, which is left out, may change the gap and this spectrum.", "The onsets share the error of HSE06's gap. In our one test on a magnet of a 4d or 5d metal HSE06's gap was about 2 eV wider than the measured one, and in 44 magnetic insulators of 3d metals it missed by 0.7 eV on average.", "Coordinates of k are in the reciprocal axes of the conventional cell.", "The remaining notes are on the crystal's structure and ground state.", "r²SCAN can choose the wrong magnetic order, or give one to a crystal that really has none."], "caution": "Some of these results are doubtful; see the notes after them.", "values": {"refractive_index_at_long_wavelengths": 2.09, "electronic_permittivity": 4.36, "refractive_index_at_589_nm": 1.65, "refractive_index_at_589_nm_by_polarisation": {"across c": 1.75, "along c": 1.43}, "birefringence_at_long_wavelengths": 0.211, "birefringence_at_589_nm": 0.321, "abbe_number": null, "onset_of_direct_absorption_at_1_per_μm_eV": 1.12, "onset_above_band_gap_eV": 0.01, "onset_of_direct_absorption_at_10_per_μm_eV": 1.14, "direct_absorption_at_589_nm_per_μm": 0, "efficiency_of_an_ideal_solar_cell_0.5_μm_thick_by_direct_absorption_percent": 18.9}, "structure": {"cell": {"a": 8.745, "c": 22.347}, "sites": [["Nb", "3a", 0, 0, 0], ["Nb", "3a", 0, 0, 0.2158], ["Nb", "3a", 0, 0, 0.4968], ["P", "9b", -0.0025, 0.2804, 0.6065], ["P", "9b", 0.0161, 0.7344, 0.1055], ["Te", "3a", 0, 0, 0.7128], ["O", "9b", 0.0123, 0.1893, 0.5498], ["O", "9b", 0.0194, 0.8306, 0.1636], ["O", "9b", 0.0751, 0.8601, 0.0521], ["O", "9b", 0.0777, 0.8333, 0.7642], ["O", "9b", 0.1449, 0.476, 0.9305], ["O", "9b", 0.1556, 0.6765, 0.1142], ["O", "9b", 0.187, 0.45, 0.325], ["O", "9b", 0.1751, 0.4437, 0.619]], "relaxed_in": "r²SCAN", "starting_structure": "a guess, made by putting other elements into another crystal's structure, and relaxing or resizing it with learned potentials"}, "ground_state": {"method": "r²SCAN", "program": "dft", "energy_above_hull_meV_per_atom": 14, "magnetic_order": "ferromagnetic"}, "notes_on_the_results": {"notes": ["Every transition is moved up by 0.89 eV, which makes the least direct gap 1.12 eV, as in HSE06. That is also its band gap, to within 0.02 eV.", "The transition across r²SCAN's least direct gap, at a point near k = (0.13, 0.15, 0.07), is weak: its Kane energy 2|p|²/m is 0.04 eV, as a mean over polarisations. No transition at that point up to 3.0 eV higher has a mean Kane energy of 1 eV. But absorption is strong just above that gap, so the transition across the least direct gap doesn't describe the edge.", "Up to 8 eV, the mean ε₂, smoothed, has 5 peaks, of which the lowest in energy and the most prominent are 5.4 at 1.2 eV, 3.8 at 5.5 eV, 5.4 at 6.2 eV and 2.3 at 7.1 eV.", "The mean index rises by 0.2991 from 656 to 486 nm, for an Abbe number of 2.2, which doesn't count, since the crystal absorbs at or near those wavelengths.", "Sunlight (AM1.5G) offers 43.9 mA/cm² above the band gap of 1.12 eV, of which a film 500 nm thick on a mirror, with no reflection at its front, absorbs 25.4. With only the radiative loss of a perfect absorber with that gap, a film's efficiency would be 18.9%. That is as uncertain as the absorption near the edge.", "The shift exceeds the gap that it corrects, so the strength of the absorption near the edge is uncertain. Where that absorption is strong, the index is uncertain too, even at long wavelengths. In a magnet one shift for all transitions is crude, and those within an ion's own shell, which colour many such crystals, are missing. If p, d or f levels of Te form a band edge, spin–orbit coupling mixes them, which can brighten a weak or forbidden transition, though not one that parity forbids.", "HSE06 can hold up moments and open a false gap in a compound of a 4d or 5d metal that is really a metal, as many ruthenates and molybdates are.", "The remaining notes are on the crystal's structure and ground state.", "Without a U, the gap in r²SCAN of a compound with moments on an open d shell can be several times too narrow."]}, "run_times": {"this_property": ["HSE06 single point with band energies (34 atoms, 16 k-points, bands at 5 k-points, spin-polarised): 2.5 min on 16 vCPUs (AMD EPYC).", "r²SCAN single point with independent-particle optics, 2 runs (34 atoms, 98 k-points, spin-polarised): 89 s (1 k-point for the optics, 55 empty bands) and 18 min (119 empty bands) on 16 vCPUs (AMD EPYC).", "Together these used 6.0 vCPU-hours."]}}